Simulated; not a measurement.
{"formula": "Cs2Ce2TeS3", "space_group": "P3m1", "property": "effective masses", "method": {"name": "r²SCAN+rVV10 without spin–orbit coupling or phonons, as the bare bands' conductivity masses, averaged over each edge's carriers at 300 K", "program": "The DFT code and BoltzTraP2 26.3.1", "known_error": "We have no test on magnets or on bands as narrow as its holes', whose masses depend strongly on the functional, and whose real carriers often hop as small polarons."}, "notes": ["A carrier's mass is the harmonic mean over directions.", "The distance to the next band is the least at one k-point, among the states within 0.1 eV of the edge.", "A density-of-states mass is that of one band with both spins which would hold as many carriers.", "The moments are held in their order, which a real crystal may have lost at 300 K. Another order, even of nearly the same energy, can halve or double a heavy mass.", "Values are capped at 50 mₑ. A heavier mass is only rough, and the interpolation's noise can make it far too light.", "The remaining notes are on the crystal's structure and ground state.", "r²SCAN leaves the 4f electron of trivalent Ce at the Fermi level, which can make an insulator a metal. A partly filled 4f shell has several states in r²SCAN, and a calculation can end in one that is up to 0.1 eV per atom above the lowest.", "Beside the open 4f shell of trivalent Ce, Eu or Yb, the gap in r²SCAN+rVV10 usually opens at the 4f levels, and was 4 to 8 times too narrow in our tests on five oxides.", "With spin–orbit coupling a gap in r²SCAN+rVV10 is usually too narrow, so it needn't be nearer the real one than the gap without.", "r²SCAN+rVV10 can choose the wrong magnetic order, or give one to a crystal that really has none."], "caution": "Some of these results are doubtful; see the notes after them.", "values": {"electron_mass_mₑ": 1.9, "electron_masses_by_direction_mₑ": {"in the ab plane": 1.9, "along c": 1.9}, "electron_density_of_states_mass_mₑ": 1.7, "effective_density_of_conduction_states_at_300_K_per_cm3": 5.6e+19, "conduction_bottom_at": "M", "distance_to_the_next_conduction_band_of_its_spin_eV": 0.03, "distance_to_the_conduction_bottom_of_the_other_spin_eV": 0.14, "hole_mass_mₑ": 40, "hole_masses_by_direction_mₑ": {"in the ab plane": 27, "along c": "over 50"}, "hole_density_of_states_mass_mₑ": 13, "effective_density_of_valence_states_at_300_K_per_cm3": 1.1e+21, "valence_top_at": "K", "distance_to_the_next_valence_band_of_its_spin_eV": 0.15, "distance_to_the_valence_top_of_the_other_spin_eV": 0.97}, "structure": {"cell": {"a": 4.345, "c": 16.504}, "sites": [["Cs", "1a", 0, 0, 0], ["Cs", "1b", "1/3", "2/3", 0.4781], ["Ce", "1c", "2/3", "1/3", 0.2387], ["Ce", "1c", "2/3", "1/3", 0.7617], ["Te", "1a", 0, 0, 0.6447], ["S", "1a", 0, 0, 0.327], ["S", "1b", "1/3", "2/3", 0.1494], ["S", "1b", "1/3", "2/3", 0.8484]], "relaxed_in": "r²SCAN+rVV10", "starting_structure": "a calculated one from the Open Quantum Materials Database"}, "ground_state": {"method": "r²SCAN+rVV10", "program": "dft", "energy_above_hull_meV_per_atom": 20, "magnetic_order": "ferromagnetic", "kind_of_order_is_decided_in_this_method": false}, "notes_on_the_results": {"notes": ["Spin–orbit coupling, which is left out, takes much of r²SCAN+rVV10's gap, so the real masses may be far from these, and even several times lighter.", "Holes, whose edge lies at K: 26.9 mₑ in the ab plane and over 100000 along c, with a harmonic mean of 40.3. Their density-of-states mass, that of one band with both spins which would hold as many carriers as all their valleys do, is 12.8 mₑ. At the edge's own wavevector, the next band of its spin lies 0.16 eV lower. Among the states within 0.1 eV of the edge, that vertical distance falls to about 0.15 eV. The other spin's edge lies about 0.97 eV lower.", "HSE06 puts the valence top at Γ, so the holes' masses may differ from these.", "The gap of these bands, 0.69 eV, is well under HSE06's, 2.02, so their edges may be other states than the real ones, or have other shapes.", "The conduction band may be cerium's 4f, which r²SCAN misplaces.", "The remaining notes are on the crystal's structure and ground state.", "The magnetic order is undecided, since the lowest states are too close to rank with confidence.", "The gap depends on the order: in r²SCAN+rVV10 and on the same k-points, another state, with opposed spins and no net moment, has a gap that is 0.08 eV wider."]}, "run_times": {"this_property": ["r²SCAN+rVV10 single point with band energies, 6 runs (8 atoms, 288 k-points, spin-polarised): from 44 s (bands at 1 k-point) to 3.3 min (bands at 320 k-points) on 16 vCPUs, summing to 12 min.", "BoltzTraP2, band interpolation and Boltzmann transport (8 atoms, 12 bands, 211 irreducible k-points): 5 s on 4 vCPUs (AMD EPYC).", "Together these used 3.2 vCPU-hours."]}}